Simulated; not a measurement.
{"material": "Si₀.₄₃₇₅Ge₀.₅₆₂₅/Si₀.₆₂₅Ge₀.₃₇₅ on Si(001)", "family": "junctions of silicon, germanium and tin", "design": {"substrate": "Si", "face": "001", "first": "Si0.4375Ge0.5625", "second": "Si0.625Ge0.375"}, "junction": "Si₀.₄₃₇₅Ge₀.₅₆₂₅/Si₀.₆₂₅Ge₀.₃₇₅ on Si(001)", "substrate": "Si", "face": "001", "method": "VASP. Each layer is strained to the substrate's lattice and relaxed in r²SCAN+rVV10. Its band edges are HSE06's, plus the shift that spin–orbit coupling gives the valence edge in r²SCAN. A superlattice of the two, relaxed in r²SCAN, lines them up. An alloy's conduction edge is the centre of its lowest unfolded valley. Its valence edge comes from the centre of its cell's three top levels, split again by the standard three-band formula, with its parents' calculated splitting under this strain and the cell's own strength of spin–orbit coupling.", "check_against_measurements": {"summary": "Against 19 measured junctions on (001), the barrier for holes missed by 0.10 eV on average, which passed narrowly. Most were measured by only one laboratory each, 17 have pure silicon as one side, and only three differ in tin, by up to 10%. The four barriers for electrons all join silicon to alloys with at most 35% germanium, so those in germanium-rich or tin alloys are unchecked, as are junctions of germanium with its tin alloys, the (110) face and the gaps.", "properties": {"barrier for holes": {"bar": "met", "least_change_taken_as_resolved": "0.2 eV"}, "barrier for electrons": {"bar": "missed, with only four measured junctions against the six needed, though those were 0.05 eV off on average", "least_change_taken_as_resolved": "0.2 eV"}}}, "limits": "The atoms are at rest and the interfaces abrupt. Each layer is taken as coherent and uniform, whether or not it could be grown so. This method's gaps are mostly too small, by up to about 0.3 eV in cubic III–V compounds, 0.5 in cubic II–VI ones and 0.9 in ZnO, so it can close a narrow gap that is really open. Against the centre of the top levels in cells of 256 atoms, in r²SCAN without spin–orbit coupling, an alloy's valence edge was mostly within 0.04 eV, but up to 0.12 too low in alloys of very unlike anions, whose highest, partly localised level lay up to 0.18 above it. The small cell also mixes the valleys, so the conduction edge can lie 0.3 eV above the cell's lowest level, and is then uncertain by about 0.1.", "definition": "A barrier is the step in energy that a carrier meets in passing from the first layer into the second, as the mean of the superlattice's two interfaces. For electrons it is the second layer's conduction edge less the first's, and for holes the first layer's valence edge less the second's.", "barriers_eV": {"HSE06": {"electrons": -0.073, "holes": 0.181}, "HSE06 with spin–orbit coupling": {"electrons": -0.073, "holes": 0.196}}, "alignment_as_calculated": "of type II, with electrons in the second layer and holes in the first, whose edges lie 0.66 eV apart, though its smaller barrier is near enough to zero for the method's error to change the type", "first_layer": {"material": "Si0.4375Ge0.5625", "cell": "one special quasirandom structure of 32 atoms", "unstrained_a_by_Vegards_law_A": 5.555, "mean_strain_in_plane_percent": -2.21, "strain_along_growth_axis_percent": 1.36, "mean_tensile_stress_in_plane_GPa": -3.6, "mean_bond_lengths_A": {"Ge–Ge": 2.417, "Si–Ge": 2.376, "Si–Si": 2.338}, "band_gap_eV": {"HSE06": 0.798, "HSE06 with spin–orbit coupling": 0.733}, "HSE06_valleys_above_conduction_edge_eV": {"Δ": [0.0, 0.0, 0.31], "X": [0.14, 0.14, 0.43], "L": [0.56, 0.58, 0.57, 0.54], "Γ": [1.69]}, "splitting_of_top_two_valence_bands_from_its_parents_under_this_strain_eV": 0.1, "small_cells_own_highest_level_above_the_valence_edge_eV": 0.002, "structure_before_relaxing": {"cell_A": [[7.682, 0.0, 0.0], [0.0, 7.682, 0.0], [0.0, 0.0, 11.346]], "symbols": ["Si", "Ge", "Ge", "Si", "Si", "Si", "Ge", "Si", "Ge", "Ge", "Si", "Si", "Ge", "Ge", "Si", "Ge", "Ge", "Si", "Ge", "Si", "Ge", "Si", "Ge", "Ge", "Ge", "Ge", "Si", "Ge", "Ge", "Si", "Si", "Ge"], "positions_A": [[0.0, 0.0, 0.709], [1.92, 0.0, 2.127], [1.92, 1.92, 3.546], [0.0, 1.92, 4.964], [0.0, 0.0, 6.382], [1.92, 0.0, 7.801], [1.92, 1.92, 9.219], [0.0, 1.92, 10.637], [0.0, 3.841, 0.709], [1.92, 3.841, 2.127], [1.92, 5.762, 3.546], [0.0, 5.762, 4.964], [0.0, 3.841, 6.382], [1.92, 3.841, 7.801], [1.92, 5.762, 9.219], [0.0, 5.762, 10.637], [3.841, 0.0, 0.709], [5.762, 0.0, 2.127], [5.762, 1.92, 3.546], [3.841, 1.92, 4.964], [3.841, 0.0, 6.382], [5.762, 0.0, 7.801], [5.762, 1.92, 9.219], [3.841, 1.92, 10.637], [3.841, 3.841, 0.709], [5.762, 3.841, 2.127], [5.762, 5.762, 3.546], [3.841, 5.762, 4.964], [3.841, 3.841, 6.382], [5.762, 3.841, 7.801], [5.762, 5.762, 9.219], [3.841, 5.762, 10.637]]}, "structure_after_relaxing": {"cell_A": [[7.682, 0.0, 0.0], [0.0, 7.682, 0.0], [0.0, 0.0, 11.261]], "symbols": ["Si", "Ge", "Ge", "Si", "Si", "Si", "Ge", "Si", "Ge", "Ge", "Si", "Si", "Ge", "Ge", "Si", "Ge", "Ge", "Si", "Ge", "Si", "Ge", "Si", "Ge", "Ge", "Ge", "Ge", "Si", "Ge", "Ge", "Si", "Si", "Ge"], "positions_A": [[-0.029, 0.014, 0.704], [1.887, -0.02, 2.116], [1.914, 1.913, 3.576], [-0.008, 1.889, 4.97], [-0.001, -0.014, 6.335], [1.888, -0.023, 7.725], [1.882, 1.88, 9.151], [-0.01, 1.889, 10.579], [-0.0, 3.828, 0.676], [1.908, 3.864, 2.146], [1.884, 5.773, 3.544], [-0.007, 5.795, 4.918], [-0.03, 3.855, 6.305], [1.909, 3.861, 7.751], [1.911, 5.796, 9.122], [-0.007, 5.797, 10.524], [3.871, -0.016, 0.732], [5.795, -0.022, 2.117], [5.769, 1.88, 3.547], [3.85, 1.906, 4.947], [3.841, 0.012, 6.363], [5.793, -0.021, 7.725], [5.8, 1.914, 9.122], [3.849, 1.909, 10.552], [3.841, 3.858, 0.704], [5.774, 3.862, 2.145], [5.799, 5.797, 3.519], [3.848, 5.773, 4.888], [3.872, 3.826, 6.334], [5.775, 3.863, 7.749], [5.771, 5.77, 9.097], [3.848, 5.775, 10.494]]}}, "second_layer": {"material": "Si0.625Ge0.375", "cell": "one special quasirandom structure of 32 atoms", "unstrained_a_by_Vegards_law_A": 5.514, "mean_strain_in_plane_percent": -1.49, "strain_along_growth_axis_percent": 0.84, "mean_tensile_stress_in_plane_GPa": -2.4, "mean_bond_lengths_A": {"Ge–Ge": 2.42, "Si–Ge": 2.379, "Si–Si": 2.345}, "band_gap_eV": {"HSE06": 0.906, "HSE06 with spin–orbit coupling": 0.856}, "HSE06_valleys_above_conduction_edge_eV": {"Δ": [0.0, 0.0, 0.19], "X": [0.15, 0.13, 0.27], "L": [0.74, 0.75, 0.74, 0.75], "Γ": [2.08]}, "splitting_of_top_two_valence_bands_from_its_parents_under_this_strain_eV": 0.073, "small_cells_own_highest_level_above_the_valence_edge_eV": -0.003, "structure_before_relaxing": {"cell_A": [[7.682, 0.0, 0.0], [0.0, 7.682, 0.0], [0.0, 0.0, 11.184]], "symbols": ["Si", "Si", "Si", "Si", "Si", "Si", "Si", "Ge", "Si", "Si", "Si", "Si", "Si", "Si", "Ge", "Ge", "Ge", "Si", "Si", "Si", "Ge", "Si", "Ge", "Ge", "Ge", "Ge", "Ge", "Si", "Ge", "Ge", "Si", "Si"], "positions_A": [[0.0, 0.0, 0.699], [1.92, 0.0, 2.097], [1.92, 1.92, 3.495], [0.0, 1.92, 4.893], [0.0, 0.0, 6.291], [1.92, 0.0, 7.689], [1.92, 1.92, 9.087], [0.0, 1.92, 10.485], [0.0, 3.841, 0.699], [1.92, 3.841, 2.097], [1.92, 5.762, 3.495], [0.0, 5.762, 4.893], [0.0, 3.841, 6.291], [1.92, 3.841, 7.689], [1.92, 5.762, 9.087], [0.0, 5.762, 10.485], [3.841, 0.0, 0.699], [5.762, 0.0, 2.097], [5.762, 1.92, 3.495], [3.841, 1.92, 4.893], [3.841, 0.0, 6.291], [5.762, 0.0, 7.689], [5.762, 1.92, 9.087], [3.841, 1.92, 10.485], [3.841, 3.841, 0.699], [5.762, 3.841, 2.097], [5.762, 5.762, 3.495], [3.841, 5.762, 4.893], [3.841, 3.841, 6.291], [5.762, 3.841, 7.689], [5.762, 5.762, 9.087], [3.841, 5.762, 10.485]]}, "structure_after_relaxing": {"cell_A": [[7.682, 0.0, 0.0], [0.0, 7.682, 0.0], [0.0, 0.0, 11.121]], "symbols": ["Si", "Si", "Si", "Si", "Si", "Si", "Si", "Ge", "Si", "Si", "Si", "Si", "Si", "Si", "Ge", "Ge", "Ge", "Si", "Si", "Si", "Ge", "Si", "Ge", "Ge", "Ge", "Ge", "Ge", "Si", "Ge", "Ge", "Si", "Si"], "positions_A": [[0.009, 0.004, 0.747], [1.897, -0.006, 2.121], [1.91, 1.916, 3.475], [0.004, 1.912, 4.871], [0.007, -0.002, 6.251], [1.895, 0.022, 7.629], [1.903, 1.916, 8.988], [0.039, 1.915, 10.455], [0.029, 3.839, 0.722], [1.897, 3.848, 2.121], [1.906, 5.766, 3.481], [0.036, 5.767, 4.891], [0.026, 3.84, 6.225], [1.894, 3.817, 7.628], [1.93, 5.765, 9.01], [-0.017, 5.769, 10.461], [3.835, -0.021, 0.726], [5.787, 0.024, 2.102], [5.772, 1.896, 3.501], [3.838, 1.91, 4.82], [3.834, 0.003, 6.246], [5.786, -0.028, 7.626], [5.778, 1.896, 9.016], [3.804, 1.914, 10.397], [3.811, 3.865, 0.697], [5.786, 3.815, 2.1], [5.775, 5.787, 3.508], [3.806, 5.769, 4.841], [3.811, 3.836, 6.216], [5.786, 3.872, 7.624], [5.753, 5.787, 9.038], [3.857, 5.772, 10.404]]}}, "superlattice_before_relaxing": {"cell_A": [[7.682, 0.0, 0.0], [0.0, 7.682, 0.0], [0.0, 0.0, 33.573]], "symbols": ["Si", "Ge", "Ge", "Si", "Si", "Si", "Ge", "Si", "Ge", "Ge", "Si", "Si", "Ge", "Ge", "Si", "Ge", "Ge", "Si", "Ge", "Si", "Ge", "Si", "Ge", "Ge", "Ge", "Ge", "Si", "Ge", "Ge", "Si", "Si", "Ge", "Si", "Ge", "Ge", "Si", "Ge", "Ge", "Si", "Si", "Ge", "Si", "Ge", "Si", "Ge", "Ge", "Si", "Ge", "Si", "Si", "Si", "Si", "Si", "Si", "Si", "Ge", "Si", "Si", "Si", "Si", "Si", "Si", "Ge", "Ge", "Ge", "Si", "Si", "Si", "Ge", "Si", "Ge", "Ge", "Ge", "Ge", "Ge", "Si", "Ge", "Ge", "Si", "Si", "Si", "Si", "Si", "Si", "Si", "Si", "Si", "Si", "Ge", "Si", "Si", "Si", "Ge", "Ge", "Ge", "Si"], "positions_A": [[7.653, 0.014, 0.704], [1.887, 7.662, 2.116], [1.914, 1.913, 3.576], [7.674, 1.889, 4.97], [7.681, 7.668, 6.335], [1.888, 7.659, 7.725], [1.882, 1.88, 9.151], [7.672, 1.889, 10.579], [7.682, 3.828, 0.676], [1.908, 3.864, 2.146], [1.884, 5.773, 3.544], [7.675, 5.795, 4.918], [7.652, 3.855, 6.305], [1.909, 3.861, 7.751], [1.911, 5.796, 9.122], [7.675, 5.797, 10.524], [3.871, 7.666, 0.732], [5.795, 7.66, 2.117], [5.769, 1.88, 3.547], [3.85, 1.906, 4.947], [3.841, 0.012, 6.363], [5.793, 7.661, 7.725], [5.8, 1.914, 9.122], [3.849, 1.909, 10.552], [3.841, 3.858, 0.704], [5.774, 3.862, 2.145], [5.799, 5.797, 3.519], [3.848, 5.773, 4.888], [3.872, 3.826, 6.334], [5.775, 3.863, 7.749], [5.771, 5.77, 9.097], [3.848, 5.775, 10.494], [7.653, 0.014, 11.965], [1.887, 7.662, 13.377], [1.914, 1.913, 14.838], [7.674, 1.889, 16.231], [7.682, 3.828, 11.937], [1.908, 3.864, 13.407], [1.884, 5.773, 14.805], [7.675, 5.795, 16.179], [3.871, 7.666, 11.993], [5.795, 7.66, 13.378], [5.769, 1.88, 14.808], [3.85, 1.906, 16.208], [3.841, 3.858, 11.965], [5.774, 3.862, 13.407], [5.799, 5.797, 14.78], [3.848, 5.773, 16.149], [0.009, 0.004, 17.639], [1.897, 7.676, 19.012], [1.91, 1.916, 20.367], [0.004, 1.912, 21.763], [0.007, 7.68, 23.142], [1.895, 0.022, 24.521], [1.903, 1.916, 25.88], [0.039, 1.915, 27.347], [0.029, 3.839, 17.614], [1.897, 3.848, 19.013], [1.906, 5.766, 20.372], [0.036, 5.767, 21.783], [0.026, 3.84, 23.116], [1.894, 3.817, 24.52], [1.93, 5.765, 25.901], [7.665, 5.769, 27.352], [3.835, 7.661, 17.618], [5.787, 0.024, 18.993], [5.772, 1.896, 20.392], [3.838, 1.91, 21.712], [3.834, 0.003, 23.138], [5.786, 7.654, 24.517], [5.778, 1.896, 25.907], [3.804, 1.914, 27.288], [3.811, 3.865, 17.589], [5.786, 3.815, 18.992], [5.775, 5.787, 20.4], [3.806, 5.769, 21.733], [3.811, 3.836, 23.108], [5.786, 3.872, 24.516], [5.753, 5.787, 25.929], [3.857, 5.772, 27.296], [0.009, 0.004, 28.759], [1.897, 7.676, 30.133], [1.91, 1.916, 31.488], [0.004, 1.912, 32.884], [0.029, 3.839, 28.734], [1.897, 3.848, 30.134], [1.906, 5.766, 31.493], [0.036, 5.767, 32.904], [3.835, 7.661, 28.738], [5.787, 0.024, 30.114], [5.772, 1.896, 31.513], [3.838, 1.91, 32.833], [3.811, 3.865, 28.709], [5.786, 3.815, 30.113], [5.775, 5.787, 31.52], [3.806, 5.769, 32.854]]}, "superlattice_after_relaxing": {"cell_A": [[7.682, 0.0, 0.0], [0.0, 7.682, 0.0], [0.0, 0.0, 33.573]], "symbols": ["Si", "Ge", "Ge", "Si", "Si", "Si", "Ge", "Si", "Ge", "Ge", "Si", "Si", "Ge", "Ge", "Si", "Ge", "Ge", "Si", "Ge", "Si", "Ge", "Si", "Ge", "Ge", "Ge", "Ge", "Si", "Ge", "Ge", "Si", "Si", "Ge", "Si", "Ge", "Ge", "Si", "Ge", "Ge", "Si", "Si", "Ge", "Si", "Ge", "Si", "Ge", "Ge", "Si", "Ge", "Si", "Si", "Si", "Si", "Si", "Si", "Si", "Ge", "Si", "Si", "Si", "Si", "Si", "Si", "Ge", "Ge", "Ge", "Si", "Si", "Si", "Ge", "Si", "Ge", "Ge", "Ge", "Ge", "Ge", "Si", "Ge", "Ge", "Si", "Si", "Si", "Si", "Si", "Si", "Si", "Si", "Si", "Si", "Ge", "Si", "Si", "Si", "Ge", "Ge", "Ge", "Si"], "positions_A": [[7.67, 0.006, 0.7], [1.892, 7.67, 2.124], [1.915, 1.914, 3.588], [7.67, 1.887, 4.97], [7.68, 7.664, 6.331], [1.887, 7.657, 7.724], [1.882, 1.877, 9.156], [7.671, 1.888, 10.584], [7.685, 3.832, 0.672], [1.911, 3.853, 2.144], [1.889, 5.769, 3.537], [7.673, 5.795, 4.904], [7.65, 3.857, 6.302], [1.909, 3.861, 7.753], [1.912, 5.797, 9.126], [7.673, 5.798, 10.526], [3.853, 7.68, 0.701], [5.788, 7.663, 2.091], [5.769, 1.875, 3.539], [3.855, 1.906, 4.949], [3.842, 0.011, 6.364], [5.794, 7.659, 7.725], [5.801, 1.913, 9.124], [3.851, 1.906, 10.562], [3.837, 3.841, 0.683], [5.77, 3.855, 2.135], [5.794, 5.8, 3.501], [3.85, 5.774, 4.884], [3.875, 3.827, 6.334], [5.776, 3.864, 7.751], [5.771, 5.77, 9.098], [3.85, 5.777, 10.499], [7.647, 0.012, 11.97], [1.879, 7.657, 13.378], [1.911, 1.91, 14.831], [7.688, 1.915, 16.249], [7.681, 3.829, 11.941], [1.907, 3.87, 13.413], [1.878, 5.776, 14.818], [7.684, 5.77, 16.222], [3.878, 7.662, 12.011], [5.803, 7.658, 13.406], [5.775, 1.892, 14.829], [3.838, 1.906, 16.205], [3.842, 3.861, 11.972], [5.776, 3.866, 13.415], [5.808, 5.788, 14.809], [3.842, 5.779, 16.16], [0.004, -0.0, 17.605], [1.886, 7.685, 19.003], [1.898, 1.917, 20.365], [0.004, 1.913, 21.769], [0.008, 7.678, 23.141], [1.895, 0.022, 24.517], [1.902, 1.917, 25.876], [0.041, 1.915, 27.349], [0.026, 3.845, 17.577], [1.888, 3.839, 18.998], [1.904, 5.766, 20.353], [0.04, 5.767, 21.776], [0.028, 3.843, 23.115], [1.894, 3.818, 24.515], [1.93, 5.765, 25.9], [7.665, 5.77, 27.356], [3.84, 7.703, 17.636], [5.798, 0.021, 18.994], [5.784, 1.897, 20.387], [3.838, 1.911, 21.697], [3.833, 0.004, 23.128], [5.785, 7.653, 24.514], [5.778, 1.897, 25.905], [3.801, 1.916, 27.286], [3.815, 3.822, 17.593], [5.797, 3.819, 18.986], [5.777, 5.787, 20.398], [3.802, 5.769, 21.721], [3.809, 3.835, 23.099], [5.785, 3.875, 24.511], [5.752, 5.787, 25.929], [3.856, 5.77, 27.295], [0.011, 0.006, 28.767], [1.904, 7.674, 30.14], [1.917, 1.913, 31.496], [0.002, 1.886, 32.868], [0.031, 3.838, 28.741], [1.897, 3.85, 30.146], [1.909, 5.769, 31.511], [0.023, 5.793, 32.901], [3.831, 7.661, 28.732], [5.778, 0.028, 30.108], [5.762, 1.891, 31.517], [3.836, 1.912, 32.858], [3.808, 3.866, 28.714], [5.785, 3.812, 30.116], [5.771, 5.792, 31.513], [3.817, 5.767, 32.868]]}, "run_times": ["r²SCAN+rVV10 relaxation of a strained layer in VASP, 2 runs (32 atoms): 1,274 to 1,399 s each on 16 vCPUs (Intel Xeon).", "r²SCAN and HSE06 levels of a strained layer in VASP, 2 runs (32 atoms): 1,446 to 2,419 s each on 16 vCPUs (AMD EPYC).", "r²SCAN levels of a strained layer, without and with spin–orbit coupling, in VASP, 2 runs (32 atoms): 461 to 833 s each on 16 vCPUs (AMD EPYC, Intel Xeon).", "r²SCAN relaxation of the superlattice in VASP (96 atoms): 1,183 s on 60 vCPUs (AMD EPYC)."]}